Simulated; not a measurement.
{"formula": "Ti2WFe", "space_group": "P4/mmm", "property": "plasma frequency and Fermi velocity", "method": {"name": "r²SCAN", "program": "The DFT code and BoltzTraP2 26.3.1", "known_error": "In our tests on 28 metals, its plasma frequencies missed the measured ones by 13% in the median and were mostly too high, most of all in the magnets Fe and FeSn, at 1.7 and 2.6 times the measured."}, "notes": ["BoltzTraP2 interpolated the bands from 408 irreducible k-points. The sums over the Fermi surface are at 300 K, without spin–orbit coupling. The plasma frequency is Drude's, unscreened. All electrons are taken to have one mean free path λ, which isn't calculated. Correlations that make electrons heavier are left out.", "These are the figures of the magnetic order that is given, and can change much with that order.", "The remaining notes are on the crystal's structure and ground state.", "r²SCAN puts the magnetic metals Cr, Fe and Co too low in energy beside many of their compounds, so one that has been made can seem unstable, most of all where that element is among its competing phases.", "r²SCAN can give a metal moments that are too large, or that the real one lacks, and can choose the wrong order."], "structure": {"cell": {"a": 3.084, "c": 6.216}, "sites": [["Ti", "2g", 0, 0, 0.2621], ["W", "1c", 0.5, 0.5, 0], ["Fe", "1d", 0.5, 0.5, 0.5]], "relaxed_in": "r²SCAN", "starting_structure": "a calculated one from the Alexandria database"}, "values": {"plasma_frequency_eV": 4.79, "rms_fermi_velocity_1e5_m_per_s": 3.51, "resistivity_times_mean_free_path_1e-16_ohm_m2": 8.32, "lowest_plasma_frequency_eV": 2.73, "highest_plasma_frequency_eV": 5.54, "resistivity_times_mean_free_path_along_best_axis_1e-16_ohm_m2": 6.23, "resistivity_times_mean_free_path_along_worst_axis_1e-16_ohm_m2": 25.1}, "ground_state": {"method": "r²SCAN", "program": "dft", "energy_above_hull_meV_per_atom": 121, "magnetic_order": "antiferromagnetic"}, "notes_on_the_results": {"notes": ["The plasma frequency is 5.54 eV in the ab plane and 2.73 along c, with a root mean square of 4.79. On their own k-mesh, these sums have 1.05 states per eV and atom at the Fermi level.", "The resistivity times λ is 6.23 × 10⁻¹⁶ Ω m² in the ab plane and 25.1 along c, with a harmonic mean of 8.32."]}, "run_times": {"this_property": ["r²SCAN single point with band energies, 5 runs (8 atoms, 1,936 k-points, spin-polarised): from 24 s (bands at 320 k-points) to 45 s (bands at 408 k-points) on 16 vCPUs, summing to 2.8 min.", "BoltzTraP2, band interpolation and Boltzmann transport, 3 runs (8 atoms, 20 bands): from 6 s (84 irreducible k-points) to 9 s (408 irreducible k-points) on 4 vCPUs (AMD EPYC), summing to 22 s.", "Together these used 46 vCPU-minutes."]}}